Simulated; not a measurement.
{"series": "Groups on a site of Se, in monolayer MoSe₂", "what_changes": "what is put in", "about": "These values are gathered from the members' own records, and the series may have further members that aren't given here. A pair of members is compared in the methods that have both. The methods disagree on it if two put it in opposite orders, each by more than any stated margin, and it's otherwise too close to tell if one is within that margin. Signs are counted likewise. A percentage is null where the mean size is within the margin. Agreement between methods doesn't show that they're right.", "quantities": [{"quantity": "the neutral defect's formation energy, with every element from its own phase, in eV", "methods_and_checks": ["Plane-wave DFT, of single defects or pairs in free-standing monolayers, in cells of 72 to 252 sites at Γ, with no spin–orbit coupling. Each charge's lowest shape and spin was searched for, and charged cells are corrected to a lone defect. HSE06, r²SCAN+rVV10 and rev-vdW-DF2 are relaxed on their own lattices. The screened hybrid, whose exact exchange follows the sheet's screening, is a single point on HSE06's structure. X_Y is X on a site of Y, v a vacancy, ad an adatom and i an interstitial. The levels missed their lab check, by about 15% of the gap against 12 that were measured on substrates, and ordered those no better than chance. HSE06's type of doping was right in 24 of 26 cases. No formation energy was checked against a measurement."], "members": [{"member": "CH_Se", "note": "In r²SCAN+rVV10 and rev-vdW-DF2 a carrier spreads over the cell, unlike in HSE06.", "HSE06": 2.58, "r²SCAN+rVV10": 2.41, "rev-vdW-DF2": 2.27}, {"member": "CH₂_Se", "HSE06": 2.0, "r²SCAN+rVV10": 1.93, "rev-vdW-DF2": 1.89}, {"member": "NH_Se", "HSE06": 0.19, "r²SCAN+rVV10": -0.08, "rev-vdW-DF2": -0.09}, {"member": "CH₃_Se", "note": "At the charge 0 the same atoms were 0.3 eV lower as another defect, in HSE06, which isn't counted.", "HSE06": 2.87, "r²SCAN+rVV10": 2.79, "rev-vdW-DF2": 2.89}, {"member": "NH₂_Se", "HSE06": 1.34, "r²SCAN+rVV10": 1.11, "rev-vdW-DF2": 1.26}, {"member": "OH_Se", "HSE06": -0.32, "r²SCAN+rVV10": -0.62, "rev-vdW-DF2": -0.62}, {"member": "NH₃_Se", "note": "At the charge 0 the same atoms were 1.6 eV lower as another defect, in HSE06, which isn't counted.", "HSE06": 1.8, "r²SCAN+rVV10": 1.63, "rev-vdW-DF2": 1.69}, {"member": "OH₂_Se", "note": "At the charge 0 the same atoms were 1.6 eV lower as another defect, in HSE06, which isn't counted.", "HSE06": 0.42, "r²SCAN+rVV10": 0.07, "rev-vdW-DF2": 0.07}, {"member": "CN_Se", "HSE06": 3.56, "r²SCAN+rVV10": 3.22, "rev-vdW-DF2": 3.08}, {"member": "CO_Se", "HSE06": 1.19, "r²SCAN+rVV10": 0.84, "rev-vdW-DF2": 0.74}, {"member": "N₂_Se", "note": "At the charge 0 the same atoms were 0.7 eV lower as another defect, in HSE06, which isn't counted.", "HSE06": 3.51, "r²SCAN+rVV10": 2.91, "rev-vdW-DF2": 2.9}, {"member": "CF_Se", "HSE06": 0.65, "r²SCAN+rVV10": 0.35, "rev-vdW-DF2": 0.27}, {"member": "NO_Se", "note": "At the charge 0 the same atoms were 0.3 eV lower as another defect, in HSE06, which isn't counted.", "HSE06": 1.58, "r²SCAN+rVV10": 0.99, "rev-vdW-DF2": 0.79}, {"member": "SiH_Se", "HSE06": 2.04, "r²SCAN+rVV10": 2.05, "rev-vdW-DF2": 1.91}, {"member": "O₂_Se", "HSE06": -0.5, "r²SCAN+rVV10": -1.49, "rev-vdW-DF2": -1.69}, {"member": "PH_Se", "HSE06": 0.32, "r²SCAN+rVV10": 0.36, "rev-vdW-DF2": 0.36}, {"member": "SH_Se", "HSE06": 1.04, "r²SCAN+rVV10": 0.94, "rev-vdW-DF2": 0.9}, {"member": "SO_Se", "HSE06": -0.79, "r²SCAN+rVV10": -1.08, "rev-vdW-DF2": -1.13}], "agreement": {"margin": 0.1, "all methods": {"on_each_member's_sign": {"agree": 16, "disagree": 0, "too_close_to_tell": 2}, "on_each_pair's_order": {"agree": 143, "disagree": 4, "too_close_to_tell": 6}}, "r²SCAN+rVV10 against HSE06": {"on_each_member's_sign": {"agree": 16, "disagree": 0, "too_close_to_tell": 2}, "on_each_pair's_order": {"agree": 145, "disagree": 2, "too_close_to_tell": 6}, "mean_difference": -0.286, "mean_absolute_difference_as_percent_of_the_mean_size": 19.7, "mean_absolute_difference_in_changes_between_members_as_percent_of_their_mean_size": 17.3}, "rev-vdW-DF2 against HSE06": {"on_each_member's_sign": {"agree": 16, "disagree": 0, "too_close_to_tell": 2}, "on_each_pair's_order": {"agree": 143, "disagree": 4, "too_close_to_tell": 6}, "mean_difference": -0.333, "mean_absolute_difference_as_percent_of_the_mean_size": 22.9, "mean_absolute_difference_in_changes_between_members_as_percent_of_their_mean_size": 21.2}}}, {"quantity": "the (+1/0) level, in eV above the middle of each method's own gap", "methods_and_checks": ["Plane-wave DFT, of single defects or pairs in free-standing monolayers, in cells of 72 to 252 sites at Γ, with no spin–orbit coupling. Each charge's lowest shape and spin was searched for, and charged cells are corrected to a lone defect. HSE06, r²SCAN+rVV10 and rev-vdW-DF2 are relaxed on their own lattices. The screened hybrid, whose exact exchange follows the sheet's screening, is a single point on HSE06's structure. X_Y is X on a site of Y, v a vacancy, ad an adatom and i an interstitial. The levels missed their lab check, by about 15% of the gap against 12 that were measured on substrates, and ordered those no better than chance. HSE06's type of doping was right in 24 of 26 cases. No formation energy was checked against a measurement."], "members": [{"member": "CH_Se", "note": "No such level was found in or near the gap."}, {"member": "CH₂_Se", "note": "No such level was found in or near the gap."}, {"member": "NH_Se", "note": "No such level was found in or near the gap."}, {"member": "CH₃_Se", "note": "HSE06's gap is 1.98 eV. At the charge 0 the same atoms were 0.3 eV lower as another defect, in HSE06, which isn't counted.", "HSE06": 0.01, "screened hybrid": 0.03, "r²SCAN+rVV10": 0.04, "rev-vdW-DF2": 0.1}, {"member": "NH₂_Se", "note": "HSE06's gap is 1.98 eV. In HSE06 at the charge +1 the group has parted, so this level includes breaking its bond.", "HSE06": -0.03, "screened hybrid": 0.07, "r²SCAN+rVV10": 0.08, "rev-vdW-DF2": 0.23}, {"member": "OH_Se", "note": "HSE06's gap is 1.98 eV.", "HSE06": 0.26, "screened hybrid": 0.32, "r²SCAN+rVV10": 0.31, "rev-vdW-DF2": 0.24}, {"member": "NH₃_Se", "note": "HSE06's gap is 1.98 eV. In HSE06 at the charge +1 the group has parted, so this level includes breaking its bond. At the charge 0 the same atoms were 1.6 eV lower as another defect, in HSE06, which isn't counted.", "HSE06": -0.41, "screened hybrid": -0.32, "r²SCAN+rVV10": -0.28, "rev-vdW-DF2": -0.39}, {"member": "OH₂_Se", "note": "HSE06's gap is 1.98 eV. At the charge 0 the same atoms were 1.6 eV lower as another defect, in HSE06, which isn't counted.", "HSE06": -0.16, "screened hybrid": -0.09, "r²SCAN+rVV10": -0.15, "rev-vdW-DF2": -0.3}, {"member": "CN_Se", "note": "HSE06's gap is 1.98 eV.", "HSE06": -0.08, "screened hybrid": -0.12, "r²SCAN+rVV10": -0.08, "rev-vdW-DF2": -0.08}, {"member": "CO_Se", "note": "HSE06's gap is 1.98 eV.", "HSE06": -1.07, "screened hybrid": -1.06, "r²SCAN+rVV10": -0.99, "rev-vdW-DF2": -0.89}, {"member": "N₂_Se", "note": "HSE06's gap is 1.98 eV. At the charge 0 the same atoms were 0.7 eV lower as another defect, in HSE06, which isn't counted.", "HSE06": -0.61, "screened hybrid": -0.66, "r²SCAN+rVV10": -0.61, "rev-vdW-DF2": -0.53}, {"member": "CF_Se", "note": "HSE06's gap is 1.98 eV. The defect overlaps its images, so this value depends on the cell's size. In r²SCAN+rVV10 it moves by -0.13 eV from Γ to the zone's boundary.", "HSE06": -1.21, "screened hybrid": -1.15, "r²SCAN+rVV10": -1.05, "rev-vdW-DF2": -1.0}, {"member": "NO_Se", "note": "HSE06's gap is 1.98 eV. At the charge +1 the same atoms were 0.2 eV lower as another defect, in r²SCAN+rVV10's rough search, which isn't counted. At the charge 0 the same atoms were 0.3 eV lower as another defect, in HSE06, which isn't counted.", "HSE06": -0.85, "screened hybrid": -0.88, "r²SCAN+rVV10": -0.8, "rev-vdW-DF2": -0.78}, {"member": "SiH_Se", "note": "HSE06's gap is 1.98 eV.", "HSE06": -1.17, "screened hybrid": -1.11, "r²SCAN+rVV10": -1.03, "rev-vdW-DF2": -1.0}, {"member": "O₂_Se", "note": "HSE06's gap is 1.98 eV.", "HSE06": -1.21, "screened hybrid": -1.16, "r²SCAN+rVV10": -1.08}, {"member": "PH_Se", "note": "No such level was found in or near the gap."}, {"member": "SH_Se", "note": "HSE06's gap is 1.98 eV.", "HSE06": 0.21, "screened hybrid": 0.26, "r²SCAN+rVV10": 0.25, "rev-vdW-DF2": 0.24}, {"member": "SO_Se", "note": "No such level was found in or near the gap."}], "agreement": {"margin": 0.1, "all methods": {"on_each_member's_sign": {"agree": 9, "disagree": 0, "too_close_to_tell": 4}, "on_each_pair's_order": {"agree": 64, "disagree": 0, "too_close_to_tell": 14}}, "screened hybrid against HSE06": {"on_each_member's_sign": {"agree": 9, "disagree": 0, "too_close_to_tell": 4}, "on_each_pair's_order": {"agree": 67, "disagree": 0, "too_close_to_tell": 11}, "mean_difference": 0.0346, "mean_absolute_difference_as_percent_of_the_mean_size": 9.5, "mean_absolute_difference_in_changes_between_members_as_percent_of_their_mean_size": 8.5}, "r²SCAN+rVV10 against HSE06": {"on_each_member's_sign": {"agree": 10, "disagree": 0, "too_close_to_tell": 3}, "on_each_pair's_order": {"agree": 67, "disagree": 0, "too_close_to_tell": 11}, "mean_difference": 0.0715, "mean_absolute_difference_as_percent_of_the_mean_size": 12.8, "mean_absolute_difference_in_changes_between_members_as_percent_of_their_mean_size": 10.1}, "rev-vdW-DF2 against HSE06": {"on_each_member's_sign": {"agree": 9, "disagree": 0, "too_close_to_tell": 3}, "on_each_pair's_order": {"agree": 56, "disagree": 0, "too_close_to_tell": 10}, "mean_difference": 0.0792, "mean_absolute_difference_as_percent_of_the_mean_size": 20.9, "mean_absolute_difference_in_changes_between_members_as_percent_of_their_mean_size": 20.6}}}, {"quantity": "the (0/-1) level, in eV above the middle of each method's own gap", "methods_and_checks": ["Plane-wave DFT, of single defects or pairs in free-standing monolayers, in cells of 72 to 252 sites at Γ, with no spin–orbit coupling. Each charge's lowest shape and spin was searched for, and charged cells are corrected to a lone defect. HSE06, r²SCAN+rVV10 and rev-vdW-DF2 are relaxed on their own lattices. The screened hybrid, whose exact exchange follows the sheet's screening, is a single point on HSE06's structure. X_Y is X on a site of Y, v a vacancy, ad an adatom and i an interstitial. The levels missed their lab check, by about 15% of the gap against 12 that were measured on substrates, and ordered those no better than chance. HSE06's type of doping was right in 24 of 26 cases. No formation energy was checked against a measurement."], "members": [{"member": "CH_Se", "note": "HSE06's gap is 1.98 eV. In r²SCAN+rVV10, rev-vdW-DF2 and r²SCAN+rVV10 with spin–orbit coupling a carrier spreads over the cell, unlike in HSE06.", "HSE06": -0.5, "screened hybrid": -0.45, "r²SCAN+rVV10": -0.38, "rev-vdW-DF2": -0.35}, {"member": "CH₂_Se", "note": "HSE06's gap is 1.98 eV.", "HSE06": 1.04, "screened hybrid": 1.07, "r²SCAN+rVV10": 1.03, "rev-vdW-DF2": 1.0}, {"member": "NH_Se", "note": "No such level was found in or near the gap."}, {"member": "CH₃_Se", "note": "HSE06's gap is 1.98 eV. At the charge 0 the same atoms were 0.3 eV lower as another defect, in HSE06, which isn't counted.", "HSE06": 0.81, "screened hybrid": 0.84, "r²SCAN+rVV10": 0.85, "rev-vdW-DF2": 0.9}, {"member": "NH₂_Se", "note": "HSE06's gap is 1.98 eV.", "HSE06": 0.97, "screened hybrid": 0.99, "r²SCAN+rVV10": 0.93, "rev-vdW-DF2": 0.72}, {"member": "OH_Se", "note": "HSE06's gap is 1.98 eV. The defect overlaps its images, so this value depends on the cell's size. In r²SCAN+rVV10 it moves by +0.14 eV from Γ to the zone's boundary.", "HSE06": 1.02, "screened hybrid": 1.06, "r²SCAN+rVV10": 0.96}, {"member": "NH₃_Se", "note": "HSE06's gap is 1.98 eV. At the charge 0 the same atoms were 1.6 eV lower as another defect, in HSE06, which isn't counted.", "HSE06": 0.66, "screened hybrid": 0.65, "r²SCAN+rVV10": 0.64, "rev-vdW-DF2": 0.66}, {"member": "OH₂_Se", "note": "HSE06's gap is 1.98 eV. At the charge 0 the same atoms were 1.6 eV lower as another defect, in HSE06, which isn't counted. At the charge -1 the same atoms were 0.4 eV lower as another defect, in r²SCAN+rVV10's rough search, which isn't counted.", "HSE06": 0.98, "screened hybrid": 1.04, "r²SCAN+rVV10": 0.98, "rev-vdW-DF2": 0.97}, {"member": "CN_Se", "note": "HSE06's gap is 1.98 eV.", "HSE06": 0.65, "screened hybrid": 0.64, "r²SCAN+rVV10": 0.68, "rev-vdW-DF2": 0.73}, {"member": "CO_Se", "note": "HSE06's gap is 1.98 eV.", "HSE06": 0.19, "screened hybrid": 0.22, "r²SCAN+rVV10": 0.22, "rev-vdW-DF2": 0.15}, {"member": "N₂_Se", "note": "HSE06's gap is 1.98 eV. At the charge -1, r²SCAN+rVV10 has another shape or spin than HSE06, and rev-vdW-DF2 starts from that. At the charge 0 the same atoms were 0.7 eV lower as another defect, in HSE06, which isn't counted. At the charge -1 the same atoms were 0.5 eV lower as another defect, in r²SCAN+rVV10's rough search, which isn't counted.", "HSE06": 0.68, "screened hybrid": 0.89, "r²SCAN+rVV10": 0.86, "rev-vdW-DF2": 0.68}, {"member": "CF_Se", "note": "HSE06's gap is 1.98 eV.", "HSE06": -0.41, "screened hybrid": -0.36, "r²SCAN+rVV10": -0.32, "rev-vdW-DF2": -0.31}, {"member": "NO_Se", "note": "HSE06's gap is 1.98 eV. At the charge 0 the same atoms were 0.3 eV lower as another defect, in HSE06, which isn't counted.", "HSE06": 0.18, "screened hybrid": 0.13, "r²SCAN+rVV10": 0.12, "rev-vdW-DF2": 0.02}, {"member": "SiH_Se", "note": "HSE06's gap is 1.98 eV.", "HSE06": -0.32, "screened hybrid": -0.26, "r²SCAN+rVV10": -0.25, "rev-vdW-DF2": -0.24}, {"member": "O₂_Se", "note": "HSE06's gap is 1.98 eV.", "HSE06": 1.03, "screened hybrid": 1.05, "r²SCAN+rVV10": 0.99, "rev-vdW-DF2": 0.96}, {"member": "PH_Se", "note": "No such level was found in or near the gap."}, {"member": "SH_Se", "note": "HSE06's gap is 1.98 eV.", "HSE06": 1.04, "screened hybrid": 1.08, "r²SCAN+rVV10": 1.02, "rev-vdW-DF2": 0.99}, {"member": "SO_Se", "note": "HSE06's gap is 1.98 eV. In HSE06 and the screened hybrid the perfect sheet's own level for trapped electrons is deeper than this one or within 0.2 eV of it, so in this step the defect holds them little better, if at all.", "HSE06": 1.22, "screened hybrid": 1.24, "rev-vdW-DF2": 1.09}], "agreement": {"margin": 0.1, "all methods": {"on_each_member's_sign": {"agree": 15, "disagree": 0, "too_close_to_tell": 1}, "on_each_pair's_order": {"agree": 87, "disagree": 1, "too_close_to_tell": 32}}, "screened hybrid against HSE06": {"on_each_member's_sign": {"agree": 16, "disagree": 0}, "on_each_pair's_order": {"agree": 97, "disagree": 0, "too_close_to_tell": 23}, "mean_difference": 0.0369, "mean_absolute_difference_as_percent_of_the_mean_size": 6.2, "mean_absolute_difference_in_changes_between_members_as_percent_of_their_mean_size": 8.2}, "r²SCAN+rVV10 against HSE06": {"on_each_member's_sign": {"agree": 15, "disagree": 0}, "on_each_pair's_order": {"agree": 80, "disagree": 0, "too_close_to_tell": 25}, "mean_difference": 0.0207, "mean_absolute_difference_as_percent_of_the_mean_size": 7.7, "mean_absolute_difference_in_changes_between_members_as_percent_of_their_mean_size": 12.7}, "rev-vdW-DF2 against HSE06": {"on_each_member's_sign": {"agree": 14, "disagree": 0, "too_close_to_tell": 1}, "on_each_pair's_order": {"agree": 79, "disagree": 1, "too_close_to_tell": 25}, "mean_difference": -0.0167, "mean_absolute_difference_as_percent_of_the_mean_size": 11.7, "mean_absolute_difference_in_changes_between_members_as_percent_of_their_mean_size": 19.3}}}]}